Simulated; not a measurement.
{"step": "CoF* → Co* + F*", "face": "Co(0001)", "about": "Part of a network of reactions for the thermal atomic layer deposition of Co on itself. The slab was cut from the crystal at rev-vdW-DF2's lattice (a = 2.478, c = 4.003 Å), and is 6.0 Å thick, with its lowest 50% of atoms held. It's a magnet in rev-vdW-DF2, with up to 1.7 μB on an atom, and the learned potentials that proposed its structures take no spin. In rev-vdW-DF2's tests of this slab with Cl, CO and an adatom, a finer k-mesh than the energies' moved an energy of adsorption by up to 0.02 eV (1.2%), a wider cell (where the site was the same) by 0.01 eV (0.7%), and more held layers by 0.02 eV (0.9%), where the percentages are of those energies' mean size. r²SCAN+rVV10 makes the clean slab a stronger magnet than rev-vdW-DF2 does (1.80 μB an atom against 1.67), and can stand apart on it: counted from CH₄ and H₂, it puts a C atom 0.67 eV higher, against at most 0.13 on the pure metals without spin.", "method": "Plane-wave PAW DFT in our DFT code. rev-vdW-DF2 made the structures and vibrations, from starts that learned potentials proposed, and r²SCAN+rVV10, optB88-vdW and RPBE are single points on those structures. optB88-vdW is close kin to rev-vdW-DF2, so their agreement shows little, and RPBE has no dispersion, so it binds large fragments too weakly. A star marks what is adsorbed. Each fragment is alone in its cell on a clean face, where a film that grows is crowded and rough. Energies are electronic, with no zero-point energy unless they say so. The slab is Co64, with its lowest 32 atoms held, in a cell of 0.85 nm² by 20 Å, with a dipole correction. Its k-mesh is 2×2 shifted for structures and 3×3 shifted for energies, which are extrapolated from a Gaussian smearing of 0.2 eV. Each energy had a search for lower electronic states. rev-vdW-DF2's also tested for a magnet, and the other methods have spin only where it found one. Wavenumbers are with the slab held still, so by the reduced mass the stretch of a bond to one of its atoms is too low, by up to about half where that atom is much the lighter. Reactants and products are each at their lowest found, and apart, from runs that aren't among those timed here. Atoms count as bonded within 1.22 times the sum of their covalent radii plus 0.1 Å, and hollows of different stacking aren't told apart.", "search": "The learned potential PET-MAD began 18 scans and 40 guesses with the bonds half made, and refined the lowest, which it also tried at 24 other places. Another learned potential climbed from 32 copies of the lowest tops. DFT tried 4 of the lowest paths, and a lower one may exist. Moves between sites and conformers are taken to be faster than the step. One calculator jumped between all these structures, which is the likely cause of any warning on its trajectory's energy.", "known_errors": ["Against 15 barriers of small molecules on Ru, Rh, Ir and NiAl, derived from measurements (three are those of functionals that match molecular beams, one of them RPBE), the mean absolute error was 0.41 eV (46% of the mean size) in rev-vdW-DF2, 0.50 (55%) in r²SCAN+rVV10, 0.35 (39%) in optB88-vdW and 0.16 (18%) in RPBE. On average rev-vdW-DF2 put the 7 from the gas 0.56 eV (77%) too low, the 5 splittings on the surface 0.29 eV (31%) too low and the 3 recombinations 0.28 eV (22%) too high. In rev-vdW-DF2, 29 differences between them of over 0.2 eV (0.87 on average) were 58% off, and 86% had the right sign. So rev-vdW-DF2 missed our pass mark (0.2 eV and 25%, with differences under 50% off and 85% right in sign). RPBE met it. Trends between faces are barely tested. No measured case had a halogen, a precursor or a large ligand, or was on Mo or a silicide.", "In all 26 whole reactions that were checked against tabulated enthalpies (of metal halides, carbonyls and RuO₄), all four methods put the way from the gaseous precursor to the film too far uphill, by a mean 1.6 to 1.9 eV a molecule (47% to 57% of the mean size). Their spread doesn't show this error, and how it's shared among the steps is unknown.", "A random 162 steps were searched again on PET-MAD alone, about three times as hard and from another seed. In rev-vdW-DF2 its top was over 0.1 eV lower (about 14% of a typical barrier) in 24, and that much higher in 11. Only 10 of the lower ones were converged saddles that lead to the products, and those were at most 0.5 eV lower.", "As a test of the program alone, VASP made r²SCAN+rVV10 single points on the same structures for 1099 steps of smaller fragments without spin. Its barriers differed from our DFT code's by a mean 0.004 eV (0.6% of their mean size), and by at most 0.03."], "outcome": "The top is a saddle that was converged on DFT's forces, with a negative curvature along its mode. DFT relaxations from its two sides gave the structures before and after it. Those could stop at 0.05 eV/Å, so either may be a shelf and no true minimum.", "top_above_the_reactants_eV": {"rev-vdW-DF2": 0.66, "r²SCAN+rVV10": 0.51, "optB88-vdW": 0.64, "RPBE": 0.91, "range": "0.40 eV, 59% of their mean size (0.15 eV without RPBE)"}, "reaction_energy_eV": {"rev-vdW-DF2": 0.32, "r²SCAN+rVV10": 0.16, "optB88-vdW": 0.3, "RPBE": 0.58, "range": "0.42 eV, 124% of their mean size (0.16 eV without RPBE)", "signs": "agree"}, "rates": {"about": "By transition-state theory, at kT/h over the highest in free energy of the top and the two sides, with no tunnelling, diffusion or count of equivalent paths. Where two fragments meet, a constant is per site, and is to be multiplied by both coverages. The adsorbate's atoms vibrate harmonically on a rigid slab, with imaginary modes and those under 50 cm⁻¹ raised to that, which understates the entropy of what is loosely bound.", "°C": [200, 300, 400], "forward": {"rev-vdW-DF2_zero_point_change_to_the_top_eV": -0.02, "rev-vdW-DF2_prefactor_over_the_top_at_300_°C_per_s": "1.2e+12", "log10_rate_constant_per_s": {"rev-vdW-DF2": [5.2, 6.4, 7.3], "r²SCAN+rVV10": [6.8, 7.7, 8.4], "optB88-vdW": [5.5, 6.6, 7.5], "RPBE": [2.6, 4.3, 5.5], "range": [4.2, 3.4, 2.9], "range_without_RPBE": [1.6, 1.3, 1.1]}}, "backward": {"rev-vdW-DF2_zero_point_change_to_the_top_eV": -0.02, "rev-vdW-DF2_prefactor_over_the_top_at_300_°C_per_s": "7.0e+12", "log10_rate_constant_per_s": {"rev-vdW-DF2": [9.3, 10.0, 10.4], "r²SCAN+rVV10": [9.3, 9.9, 10.4], "optB88-vdW": [9.4, 10.1, 10.5], "RPBE": [9.5, 10.1, 10.5], "range": [0.2, 0.2, 0.1], "range_without_RPBE": [0.1, 0.2, 0.1]}}}, "in_rev-vdW-DF2": {"apart": {"CoF*": "Co to 3 Co", "Co*": "Co to 3 Co", "F*": "F to 3 Co"}, "along_the_path": {"before": {"eV_against_the_top_on_the_structures_mesh": -0.3, "parting_Co1–F2_Å": 1.86, "bonded": "Co to 3 Co; F to 1 Co"}, "top": {"eV_against_the_top_on_the_structures_mesh": 0.0, "parting_Co1–F2_Å": 2.34, "bonded": "Co to 3 Co; F to 2 Co"}, "after": {"eV_against_the_top_on_the_structures_mesh": -0.09, "parting_Co1–F2_Å": 3.08, "bonded": "Co to 3 Co; F to 3 Co"}}, "at_the_top": {"bonds_to_the_slab_Å": {"Co1–Co(s)": [2.22, 2.24, 2.31], "F2–Co(s)": [2.1, 2.14]}, "bader_charge_e": -0.47, "bader_charges_e": {"Co1": 0.24, "F2": -0.71}, "work_function_eV": {"clean": 5.21, "with_it": 4.89}, "d_band_centre_of_the_bonded_atoms_when_clean_eV": -1.39, "moment_of_the_cell_μB": {"clean": 106.89, "with_it": 109.12}, "largest_move_of_a_slab_atom_Å": 0.09, "wavenumbers_cm-1": "133i 102 123 127 230 288", "structure_Å": "Co1 0.00 0.00 1.70; F2 -1.18 2.02 1.69; Co(s) -1.23 -0.66 -0.02; Co(s) 0.11 1.60 0.03; Co(s) 1.36 -0.62 0.03; Co(s) -2.44 1.54 0.08"}}, "run_times": ["a search for a fragment's poses with the learned potential PET-MAD (66 atoms): 165 s on 16 vCPUs (Intel Xeon).", "a search for a step's saddles with the learned potential PET-MAD (66 atoms): 749 s on 16 vCPUs (AMD EPYC).", "rev-vdW-DF2 search for a saddle and its ends in our DFT code, with the learned potential PET-MAD choosing the steps, 2 runs (66 atoms): 504 to 1,728 s each on 16 vCPUs (AMD EPYC, Intel Xeon).", "rev-vdW-DF2 relaxation of a slab in our DFT code (64 atoms): 82 s on 16 vCPUs (Intel Xeon).", "rev-vdW-DF2 single point on a slab in our DFT code, with a search for lower electronic states, 3 runs (64 to 66 atoms): 163 to 186 s each on 16 vCPUs (AMD EPYC, Intel Xeon).", "r²SCAN+rVV10 single point on a slab in our DFT code, with a search for lower electronic states, 2 runs (64 to 66 atoms): 273 to 442 s each on 16 vCPUs (AMD EPYC).", "optB88-vdW single point on a slab in our DFT code, with a search for lower electronic states, 2 runs (64 to 66 atoms): 120 to 210 s each on 16 vCPUs (AMD EPYC).", "RPBE single point on a slab in our DFT code, with a search for lower electronic states, 2 runs (64 to 66 atoms): 141 to 286 s each on 16 vCPUs (AMD EPYC, Intel Xeon).", "searches for saddles and their ends with a learned potential, and not DFT (66 atoms): 18 s on one shared H100.", "rev-vdW-DF2 force constants of an adsorbate by finite differences in our DFT code (66 atoms): 284 s on 16 vCPUs (Intel Xeon)."]}